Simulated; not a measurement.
{"formula": "Cs3Pm(PO4)2", "space_group": "P-3m1", "property": "refractive index and optical absorption", "method": {"name": "r²SCAN by independent particles, moved to HSE06's gap, without excitons, local fields, phonons or spin–orbit coupling", "program": "our DFT code", "known_error": "We have no test with 4f electrons held in the core, and in our tests on 54 other crystals with direct gaps over 1.2 eV, it missed the refractive index measured below the gap by 3% on average."}, "notes": ["The 4f electrons of Pm are held in the core, so every transition from or to them is missing, and the real crystal can absorb light below these onsets.", "The onsets share the error of HSE06's gap. In our tests on 19 crystals other than halides to which it gave over 6 eV, HSE06 missed the measured gap, mostly an edge of absorption, by 0.65 eV on average, and was usually too narrow.", "The remaining notes are on the crystal's structure and ground state.", "Pm is calculated as trivalent, with its 4f electrons held in the core, so their moment and levels are left out. Its PAW file is pslibrary's, regenerated with an added f projector that was set by agreement with VASP.", "The gap in r²SCAN is usually too narrow, but the 4f levels that are left out, above all Pr's and Tb's, can really lie inside a wide gap, and make the real one narrower still."], "structure": {"cell": {"a": 5.868, "c": 8.616}, "sites": [["Cs", "1a", 0, 0, 0], ["Cs", "2d", "1/3", "2/3", 0.231], ["Pm", "1b", 0, 0, 0.5], ["P", "2d", "1/3", "2/3", 0.7153], ["O", "2d", "1/3", "2/3", 0.8922], ["O", "6i", 0.1895, 0.8105, 0.6541]], "relaxed_in": "r²SCAN", "starting_structure": "a calculated one from the Alexandria database"}, "values": {"refractive_index_at_long_wavelengths": 1.67, "electronic_permittivity": 2.8, "refractive_index_at_589_nm": 1.69, "refractive_index_at_589_nm_by_polarisation": {"across c": 1.7, "along c": 1.67}, "birefringence_at_long_wavelengths": 0.022, "birefringence_at_589_nm": 0.023, "abbe_number": 60, "onset_of_direct_absorption_at_1_per_μm_eV": 6.56, "onset_above_band_gap_eV": 0.16, "onset_of_direct_absorption_at_10_per_μm_eV": 7.08, "direct_absorption_at_589_nm_per_μm": 0, "efficiency_of_an_ideal_solar_cell_0.5_μm_thick_by_direct_absorption_percent": 0.0}, "ground_state": {"method": "r²SCAN", "program": "our DFT code", "energy_above_hull_meV_per_atom": 0, "magnetic_order_without_4f_moments": "none"}, "notes_on_the_results": {"notes": ["Every transition is moved up by 1.04 eV, which makes the least direct gap 6.51 eV, as in HSE06. The band gap in HSE06 is 6.40 eV, and without phonons nothing is absorbed between the two.", "The transition across r²SCAN's least direct gap, at Γ, is allowed: its Kane energy 2|p|²/m is 1.01 eV, as a mean over polarisations (1.5 across c and 0.00 along c). That is summed over the 2 transitions within about 0.03 eV of the lowest.", "Some polarisation reaches 1 per μm at 6.53 eV, and at 6.95 eV all of them do, a spread of 0.43 eV. By axis, it is first reached at 6.53 eV across c and 6.95 eV along c.", "Up to 14 eV, the mean ε₂, smoothed by 0.1 eV, has peaks of 1.8 at 7.6 eV, 1.9 at 8.6 eV, 3.0 at 10.1 eV and 2.4 at 12.4 eV."]}, "run_times": {"this_property": ["Our DFT code, HSE06 single point with band energies (14 atoms, 36 k-points, bands at 3 k-points): 2.0 min on 16 vCPUs (Intel Xeon).", "Our DFT code, r²SCAN single point with independent-particle optics (14 atoms, 100 k-points, 104 bands, k·p interpolation between the k-points): 33 s on 4 vCPUs (Intel Xeon).", "Our DFT code, r²SCAN single point with independent-particle optics (14 atoms, 100 k-points, 1 k-point for the optics, 36 empty bands): 26 s on 4 vCPUs (Intel Xeon).", "Together these used 36 vCPU-minutes."]}}